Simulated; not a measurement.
{"formula": "K3NaV2O7", "space_group": "C2/m", "property": "refractive index and optical absorption", "method": {"name": "r²SCAN by independent particles, moved to HSE06's gap, without excitons, local fields, phonons or spin–orbit coupling", "program": "dft", "known_error": "In our tests on 54 crystals with direct gaps over 1.2 eV, it missed the refractive index measured below the gap by 3% on average, while Abbe numbers were about a quarter too high, and absorption near the edge was often only half the measured."}, "notes": ["The onsets share the error of HSE06's gap. In our tests on 35 oxides of early transition metals to which it gave over 4 eV, HSE06's gap was always wider than the measured one, mostly an edge of absorption, by 1.0 eV on average.", "Coordinates of k are in the reciprocal axes of the conventional cell.", "The remaining notes are on the crystal's structure and ground state.", "In a chromate or an alkali metal's vanadate, the gap in r²SCAN can be too wide, as four were by 15 to 23% in our tests."], "values": {"refractive_index_at_long_wavelengths": 1.77, "electronic_permittivity": 3.15, "refractive_index_at_589_nm": 1.81, "refractive_index_at_589_nm_by_polarisation": {"at 35° from c": 1.74, "along b": 1.84, "at 24° from a": 1.86}, "birefringence_at_long_wavelengths": 0.112, "birefringence_at_589_nm": 0.119, "abbe_number": 29, "onset_of_direct_absorption_at_1_per_μm_eV": 5.15, "onset_above_band_gap_eV": 0.1, "onset_of_direct_absorption_at_10_per_μm_eV": 5.26, "direct_absorption_at_589_nm_per_μm": 0, "efficiency_of_an_ideal_solar_cell_0.5_μm_thick_by_direct_absorption_percent": 0.0}, "structure": {"cell": {"a": 10.193, "b": 5.915, "c": 7.033, "beta": 100.38}, "sites": [["K", "2a", 0, 0, 0], ["K", "4i", 0.3219, 0, 0.2977], ["Na", "2c", 0, 0, 0.5], ["V", "4i", 0.3696, 0, 0.7866], ["O", "2b", 0, 0.5, 0], ["O", "4i", 0.2155, 0, 0.8403], ["O", "8j", 0.1058, 0.2673, 0.3396]], "relaxed_in": "r²SCAN", "starting_structure": "a calculated one, made by putting other elements into a structure from the Materials Project or the Crystallography Open Database and relaxing it with the learned potential PET-OMat"}, "ground_state": {"method": "r²SCAN", "program": "dft", "energy_above_hull_meV_per_atom": 0, "magnetic_order": "none"}, "notes_on_the_results": {"notes": ["Every transition is moved up by 1.23 eV, which makes the least direct gap 5.15 eV, as in HSE06. The band gap in HSE06 is 5.05 eV, and without phonons nothing is absorbed between the two.", "The transition across r²SCAN's least direct gap, at the zone-boundary point k = (0, 0, 0.5), is weak: its Kane energy 2|p|²/m is 0.10 eV, as a mean over polarisations. The first transition at that point whose mean Kane energy is 1 eV or more lies 0.51 eV higher.", "The polarisations' onsets lie close together: their spread, from where one reaches 1 per μm to where all do, is 0.06 eV.", "Up to 12 eV, the mean ε₂, smoothed by 0.1 eV, has 5 peaks, of which the lowest in energy and the most prominent are 4.9 at 5.6 eV, 4.1 at 6.7 eV, 4.9 at 8.5 eV and 5.2 at 9.9 eV."]}, "run_times": {"this_property": ["HSE06 single point with band energies (13 atoms, 30 k-points, bands at 7 k-points): 12 s on 16 vCPUs (AMD EPYC).", "r²SCAN single point with independent-particle optics (13 atoms, 84 k-points, 42-point k-mesh for the optics, 106 bands, k·p interpolation between the k-points): 55 s on 4 vCPUs (Intel Xeon).", "r²SCAN single point with independent-particle optics (13 atoms, 84 k-points, 1 k-point for the optics, 35 empty bands): 15 s on 4 vCPUs (AMD EPYC).", "Together these used 7.9 vCPU-minutes."]}}